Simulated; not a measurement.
{"formula": "Ca5Pt2Au2", "space_group": "Cmce", "property": "Mössbauer parameters", "of": {"nucleus": "197Au"}, "method": {"name": "r²SCAN", "program": "dft", "known_error": "Those of linear gold(I) were 11 to 38% too small, and those of square-planar gold(III) up to 1.9 mm/s off, most of all where the measured one is near zero."}, "notes": ["Spin–orbit coupling is left out, which can move the gradients at and beside Pt and Au. In our tests it moved some heavy elements' by next to nothing, and Bi's in Bi₂Se₃ by over half.", "The line was fitted to shifts from −1.47 to +2.45 mm/s, so one outside that range may be further off."], "values": {"sites": {"Au": {"isomer_shift_mm_per_s": null, "quadrupole_splitting_mm_per_s": 0.14, "Vzz_1e21_V_per_m2": 1.29, "asymmetry": 0.32, "Vzz_axis": "along a (towards a neighbouring Ca)"}}}, "structure": {"cell": {"a": 15.164, "b": 7.698, "c": 7.736}, "sites": [["Ca", "4a", 0, 0, 0], ["Ca", "16g", 0.1315, 0.1712, 0.3322], ["Pt", "8f", 0, 0.1257, 0.6262], ["Au", "8d", 0.2049, 0, 0]], "relaxed_in": "r²SCAN", "starting_structure": "a calculated one from the Alexandria database"}, "ground_state": {"method": "r²SCAN", "program": "dft", "energy_above_hull_meV_per_atom": 18, "magnetic_order": "none"}, "notes_on_the_results": {"notes": ["The parameters are for atoms at rest. Velocities are for the γ ray of 77.3 keV. The splitting has the sign of eQVzz, for the ground level's tabulated quadrupole moment Q of +547 mb (Stone, IAEA, INDC(NDS)-0833, 2021).", "At Au the isomer shift comes out as +7.87 mm/s.", "At Au, a coarser mesh of k-points changes the quadrupole splitting by 0.02 mm/s.", "By Löwdin's projections in the DFT code, Au's d orbitals hold 9.73 electrons, and dxy + dx²−y² − (dxz + dyz)/2 − dz² is +0.01, with z along the axis of Vzz. These counts move charge from anions to cations, so they compare only between sites with like neighbours, and to about 0.03 electron. A positive imbalance makes Vzz more positive, but uneven p orbitals, which aren't counted, often outweigh it.", "The isomer shift is against a source in Pt, from the density at the nucleus by a straight line that is fitted to the measured shifts of 12 sites. It misses those by nearly a fifth of their range, so the shift isn't given as a value."]}, "run_times": {"this_property": ["r²SCAN single point with electric field gradients (18 atoms, 560 k-points): 1.8 min on 16 vCPUs (Intel Xeon).", "r²SCAN single point with electric field gradients on a coarser k-mesh as a check (18 atoms, 200 k-points): 47 s on 4 vCPUs (Intel Xeon).", "r²SCAN single point (18 atoms, 200 k-points): 21 s on 16 vCPUs (AMD EPYC).", "Together these used 37 vCPU-minutes."]}}